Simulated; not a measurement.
{"material": "amorphous Hf₀.₉Si₀.₁O₁.₇₁N₀.₁₉ on GaN", "family": "amorphous insulators on GaN and silicon carbide", "design": {"channel": "GaN", "host": "Hf", "guest": "Si", "share": 0.1, "nitrogen": 0.1}, "what": "one cell of amorphous Hf₀.₉Si₀.₁O₁.₇₁N₀.₁₉", "formula": "Hf32N6O61Si3", "method": "Quenched from the melt with the learned potential PET-MAD, which also gave the vibrations, and relaxed with its cell in r²SCAN (our DFT code). The gap with vibrations is from one snapshot, so its difference from the gap at rest is noisy. A gap is at Γ. It passes over one filled level for every 20 anions, and up to as many empty ones that are spread over fewer than ten atoms. The optical permittivity is from r²SCAN in VASP.", "check_against_measurements": {"summary": "Barriers for holes were compared with 18 photoemission values from three groups, mostly of simple oxides on GaN. A change of insulator within one group's values was 0.63 eV off, against 1.03 eV for predicting no change, but among the metal oxides alone it was hardly better than predicting no change. Barriers for electrons failed the same check (1.6 eV off, no better than no change), and oxynitrides, the interface's own dipole and the other properties are unchecked.", "properties": {"barrier for holes": {"bar": "missed, with an error in a change of 0.63 eV, where 0.5 was allowed and predicting no change gives 1.03", "least_change_taken_as_resolved": "0.65 eV"}}, "failed": {"barrier for electrons": "an error in a change of 1.63 eV, against a bar of 0.50 and 1.60 for predicting no change"}}, "known_limit": "Against 12 measured cases on GaN and SiC, ten of this method's conduction edges were within about 0.8 eV, as often high as low. MgO's was about 3 eV too low, and that of an oxide of Al and Ti 1.5 eV too high. So a change in the barrier for electrons between insulators was no better than predicting none.", "caveats": ["By our own rule, a cell is partly crystallised if its cations' strongest Bragg peak is over half a perfect crystal's. Glassy ones have 0.15 to 0.4 of it, and some lie between.", "The hybrid's gaps of these glasses can miss those of real films by about 2 eV either way. Silica's is 9.9 eV against a measured 8.9 (Afanas'ev and Stesmans, 2000), and MgO's barriers on GaN are 2.3 eV for holes and 0.1 for electrons, against a measured 1.2 and 2.8 (Supardan and colleagues, 2019)."], "quench_ps": 13.8, "partly_crystallised": false, "density_g_cm3": 8.39, "optical_permittivity_zz": 4.142, "gap_ev": {"r2scan": 4.0, "hse06": 4.94, "dielectric_dependent_pbe0": 5.623, "dielectric_dependent_pbe0_with_vibrations": 5.416}, "cations": {"Hf": {"anions_around": 6.25, "median_bond_angstrom": 2.098}, "Si": {"anions_around": 4.0, "median_bond_angstrom": 1.658}}, "largest_force_left_ev_angstrom": 0.051, "structure_from_learned_potential": {"lattice_angstrom": [[11.089, 0.0, 0.0], [0.0, 11.089, 0.0], [0.0, 0.0, 11.089]], "sites_fractional": [["O", 0.3516, 0.1461, 0.6525], ["Hf", 0.7847, 0.2365, 0.715], ["Hf", 0.7607, 0.5305, 0.8901], ["Hf", 0.8222, 0.1786, 0.3197], ["O", 0.8944, 0.0898, 0.6774], ["O", 0.5501, 0.6146, 0.5379], ["O", 0.1699, 0.0792, 0.4435], ["Hf", 0.6388, 0.0664, 0.1019], ["Hf", 0.2107, 0.8299, 0.4616], ["Si", 0.7471, 0.7508, 0.6962], ["O", 0.7172, 0.3704, 0.8214], ["O", 0.6661, 0.597, 0.2135], ["Hf", 0.0114, 0.1089, 0.821], ["Hf", 0.0515, 0.5523, 0.0121], ["O", 0.6767, 0.4163, 0.544], ["O", 0.2692, 0.8959, 0.0594], ["O", 0.0359, 0.4734, 0.5275], ["O", 0.3689, 0.5951, 0.9523], ["Hf", 0.4614, 0.7743, 0.5989], ["O", 0.3693, 0.346, 0.8597], ["Hf", 0.3482, 0.5154, 0.7822], ["Hf", 0.0189, 0.7663, 0.8216], ["O", 0.6429, 0.2317, 0.3115], ["O", 0.089, 0.2851, 0.7977], ["N", 0.6095, 0.8188, 0.7031], ["O", 0.8445, 0.5793, 0.4455], ["O", 0.9702, 0.1957, 0.2089], ["Si", 0.8761, 0.9145, 0.2786], ["O", 0.9047, 0.0133, 0.3879], ["Hf", 0.6787, 0.3776, 0.1745], ["N", 0.5931, 0.4377, 0.0042], ["O", 0.1231, 0.0558, 0.6871], ["Hf", 0.4099, 0.8411, 0.2123], ["N", 0.7294, 0.5966, 0.7092], ["O", 0.1792, 0.4821, 0.873], ["O", 0.0108, 0.9421, 0.9018], ["O", 0.8331, 0.4365, 0.0497], ["Hf", 0.3538, 0.1124, 0.1023], ["O", 0.1293, 0.7148, 0.9639], ["O", 0.8595, 0.1982, 0.8831], ["N", 0.8252, 0.3956, 0.2981], ["O", 0.6074, 0.2132, 0.6969], ["Hf", 0.0095, 0.0591, 0.5363], ["O", 0.4749, 0.7886, 0.0253], ["O", 0.1981, 0.8513, 0.7915], ["O", 0.8596, 0.7778, 0.3271], ["Hf", 0.2039, 0.5344, 0.4715], ["O", 0.2651, 0.8795, 0.3053], ["O", 0.9782, 0.616, 0.1596], ["Hf", 0.294, 0.0189, 0.7581], ["O", 0.9832, 0.912, 0.1796], ["N", 0.9485, 0.5653, 0.8652], ["Hf", 0.8716, 0.3978, 0.4836], ["O", 0.3156, 0.2947, 0.109], ["O", 0.4226, 0.9167, 0.8415], ["O", 0.389, 0.6935, 0.7486], ["O", 0.6562, 0.6747, 0.9478], ["O", 0.9006, 0.367, 0.669], ["O", 0.1808, 0.0875, 0.1699], ["Hf", 0.5946, 0.2331, 0.5035], ["O", 0.0374, 0.6682, 0.6674], ["O", 0.1086, 0.678, 0.4066], ["O", 0.427, 0.2879, 0.4635], ["O", 0.5244, 0.1804, 0.0043], ["O", 0.8156, 0.7981, 0.5771], ["Hf", 0.1285, 0.2005, 0.3095], ["Hf", 0.8414, 0.589, 0.2635], ["Hf", 0.3626, 0.1005, 0.4823], ["Hf", 0.5153, 0.6039, 0.3486], ["O", 0.5165, 0.4638, 0.7216], ["O", 0.0596, 0.1511, 0.9937], ["Hf", 0.3683, 0.3465, 0.2956], ["Si", 0.6224, 0.5218, 0.6326], ["O", 0.3642, 0.5111, 0.3884], ["Hf", 0.2069, 0.3, 0.9426], ["O", 0.2755, 0.1169, 0.9202], ["Hf", 0.0995, 0.9695, 0.0634], ["O", 0.1897, 0.3699, 0.344], ["O", 0.3021, 0.6892, 0.5257], ["Hf", 0.3105, 0.7762, 0.9168], ["O", 0.9878, 0.2288, 0.4366], ["O", 0.781, 0.2184, 0.5066], ["Hf", 0.5217, 0.6005, 0.0533], ["N", 0.4849, 0.0032, 0.174], ["O", 0.4214, 0.6527, 0.1995], ["O", 0.5204, 0.4321, 0.2478], ["O", 0.8365, 0.7907, 0.8088], ["O", 0.7653, 0.9998, 0.2267], ["O", 0.5349, 0.0694, 0.4795], ["Hf", 0.5913, 0.844, 0.8861], ["O", 0.3327, 0.167, 0.3009], ["O", 0.7566, 0.2155, 0.119], ["O", 0.2289, 0.4837, 0.6471], ["Hf", 0.9212, 0.2708, 0.0469], ["Hf", 0.0504, 0.4644, 0.7238], ["Hf", 0.5474, 0.3113, 0.875], ["O", 0.4901, 0.7823, 0.3786], ["O", 0.0776, 0.3757, 0.0558], ["O", 0.3399, 0.9213, 0.5704], ["O", 0.6822, 0.9705, 0.9633], ["O", 0.0456, 0.8783, 0.5219], ["Hf", 0.9523, 0.7122, 0.5092]]}, "structure_after_r2scan": {"lattice_angstrom": [[11.375, -0.01, -0.158], [-0.01, 10.976, -0.032], [-0.158, -0.032, 10.871]], "sites_fractional": [["O", 0.3453, 0.1523, 0.6546], ["Hf", 0.7838, 0.2443, 0.7147], ["Hf", 0.7664, 0.5393, 0.8915], ["Hf", 0.8226, 0.1758, 0.3139], ["O", 0.8962, 0.0979, 0.6731], ["O", 0.5452, 0.6099, 0.5429], ["O", 0.1687, 0.0764, 0.4436], ["Hf", 0.6311, 0.0711, 0.1113], ["Hf", 0.2066, 0.8292, 0.4643], ["Si", 0.7447, 0.7534, 0.6925], ["O", 0.7166, 0.3742, 0.8298], ["O", 0.6627, 0.5882, 0.2145], ["Hf", 0.0118, 0.1149, 0.8198], ["Hf", 0.0665, 0.5623, 0.0174], ["O", 0.673, 0.4104, 0.5483], ["O", 0.2775, 0.9084, 0.059], ["O", 0.0459, 0.4568, 0.5273], ["O", 0.3685, 0.5989, 0.9568], ["Hf", 0.4633, 0.7784, 0.5937], ["O", 0.3688, 0.3471, 0.8623], ["Hf", 0.3515, 0.5175, 0.7847], ["Hf", 0.0176, 0.7651, 0.8175], ["O", 0.6414, 0.2084, 0.2975], ["O", 0.0905, 0.2897, 0.7952], ["N", 0.6109, 0.8227, 0.7007], ["O", 0.8594, 0.5695, 0.4336], ["O", 0.9698, 0.1948, 0.2085], ["Si", 0.8779, 0.9114, 0.2682], ["O", 0.9105, 0.0099, 0.3805], ["Hf", 0.6693, 0.3701, 0.1711], ["N", 0.5859, 0.438, 0.0058], ["O", 0.1218, 0.0611, 0.687], ["Hf", 0.4132, 0.8396, 0.2198], ["N", 0.7256, 0.5979, 0.7113], ["O", 0.183, 0.4896, 0.8756], ["O", 0.0148, 0.9433, 0.8924], ["O", 0.8239, 0.4497, 0.0675], ["Hf", 0.3481, 0.1049, 0.1067], ["O", 0.1328, 0.7308, 0.9729], ["O", 0.8652, 0.2074, 0.8812], ["N", 0.8199, 0.3802, 0.298], ["O", 0.6113, 0.2113, 0.6962], ["Hf", 0.0099, 0.0607, 0.5353], ["O", 0.476, 0.7929, 0.0272], ["O", 0.1993, 0.8478, 0.7852], ["O", 0.8629, 0.7733, 0.3165], ["Hf", 0.2041, 0.5329, 0.4703], ["O", 0.2686, 0.8727, 0.3074], ["O", 0.9904, 0.6068, 0.1697], ["Hf", 0.2888, 0.0204, 0.7559], ["O", 0.9813, 0.9105, 0.1691], ["N", 0.9531, 0.5712, 0.8747], ["Hf", 0.8816, 0.3915, 0.4831], ["O", 0.3107, 0.2965, 0.1113], ["O", 0.4201, 0.9236, 0.841], ["O", 0.3972, 0.6969, 0.7518], ["O", 0.6597, 0.6816, 0.9498], ["O", 0.8963, 0.3796, 0.6735], ["O", 0.1771, 0.0849, 0.1711], ["Hf", 0.5971, 0.2255, 0.496], ["O", 0.0276, 0.6632, 0.662], ["O", 0.1072, 0.6762, 0.4098], ["O", 0.4328, 0.2845, 0.4643], ["O", 0.5195, 0.1858, 0.0111], ["O", 0.8063, 0.7908, 0.5662], ["Hf", 0.1269, 0.1987, 0.3092], ["Hf", 0.8432, 0.5687, 0.2467], ["Hf", 0.3617, 0.1009, 0.4839], ["Hf", 0.5181, 0.595, 0.3519], ["O", 0.5163, 0.4611, 0.7268], ["O", 0.0541, 0.1509, 0.9974], ["Hf", 0.3652, 0.3468, 0.296], ["Si", 0.62, 0.5169, 0.6367], ["O", 0.3608, 0.5148, 0.3838], ["Hf", 0.2094, 0.3049, 0.9441], ["O", 0.2667, 0.1203, 0.919], ["Hf", 0.1012, 0.9642, 0.0588], ["O", 0.1912, 0.3678, 0.3469], ["O", 0.3016, 0.6911, 0.527], ["Hf", 0.313, 0.7799, 0.9157], ["O", 0.9882, 0.2279, 0.4374], ["O", 0.7804, 0.2164, 0.5017], ["Hf", 0.5287, 0.6064, 0.0521], ["N", 0.4815, 0.0042, 0.1822], ["O", 0.4301, 0.6507, 0.2004], ["O", 0.5256, 0.4184, 0.268], ["O", 0.8423, 0.7924, 0.8016], ["O", 0.7653, 0.9923, 0.2192], ["O", 0.5287, 0.0627, 0.4857], ["Hf", 0.5845, 0.8505, 0.8852], ["O", 0.3279, 0.1655, 0.3019], ["O", 0.7588, 0.2151, 0.1101], ["O", 0.2307, 0.4883, 0.6496], ["Hf", 0.9217, 0.2764, 0.0495], ["Hf", 0.0543, 0.4666, 0.7224], ["Hf", 0.5447, 0.3112, 0.8711], ["O", 0.4919, 0.7801, 0.3887], ["O", 0.0756, 0.3797, 0.0536], ["O", 0.3373, 0.9237, 0.5729], ["O", 0.6718, 0.9789, 0.9647], ["O", 0.0445, 0.8782, 0.526], ["Hf", 0.9456, 0.7198, 0.496]]}, "run_times": ["r²SCAN and HSE06 on the channel's crystal in our DFT code (4 atoms): 11 s on 16 vCPUs (Intel Xeon).", "melt, quench and vibrations of the glass with PET-MAD, 6 runs (102 atoms): 1,376 to 2,090 s each on 4 vCPUs (AMD EPYC).", "r²SCAN relaxation of the glass in our DFT code, 6 runs (102 atoms): 232 to 1,057 s each on 16 vCPUs (Intel Xeon).", "levels of the glass in our DFT code, once with HSE06 and twice with dielectric-dependent PBE0, 6 runs (102 atoms): 679 to 947 s each on 16 vCPUs (Intel Xeon).", "melt and quench of the insulator on the channel with PET-MAD, 10 runs (284 atoms): 782 to 2,667 s each on 16 vCPUs (AMD EPYC, Intel Xeon).", "r²SCAN relaxation of the stack in our DFT code, 10 runs (374 atoms): 452 to 1,276 s each on 16 vCPUs (Intel Xeon)."]}